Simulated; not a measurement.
{"material": "amorphous Si₇₀Al₁₆Zr₁₄ oxynitride with 38% N", "family": "silicate glasses and oxynitrides", "design": {"base": "Si", "second": "Zr", "second_percent": 14, "third": "Al", "third_percent": 16, "fourth": null, "fourth_percent": 0, "nitrogen": 38}, "nominal_atomic_percent": {"Al": 6.12, "N": 23.46, "O": 38.28, "Si": 26.78, "Zr": 5.36}, "method": "One cell of this glass, which learned potentials quenched from the melt and DFT then relaxed. One cell's values scatter about the glass's. Springs kept the hot anions from pairing. So fast a quench leaves more disorder than a real glass has, and the composition may really crystallise or unmix. VASP then calculated the cells in r²SCAN+rVV10 at one k-point, without spin. A cell counts as relaxed if no force is over 0.15 eV/Å. A learned potential proposes how the ions follow a strain or a field, and directions in which it slides are pinned. That can leave one cell's modulus a fifth too high. The moduli are Voigt's averages, an upper bound. Neighbours are counted within 1.32 times the cation's usual distance to its three nearest anions, and their means are over the cations. The mean bond length averages each kind of bond's median. The formation energy is from the elements' crystals and molecules, whose runs had their own cutoff and k-meshes, with no correction. The electrons' responses are plain r²SCAN's. The spectrum is of independent electrons on a finer mesh, with the empty bands raised by HSE06's shift. Tauc's line is fitted where α is 30,000 to 200,000 per cm, and no gap is given where it ends well below the cells' lowest transitions. The index is at 633 nm, from ε∞ in a finite field, with that spectrum's dispersion.", "check_against_measurements": {"summary": "Against measurements on dense films and bulk glasses of oxides and oxynitrides, this method's mean error, and its root-mean-square error in a change, were: density 1% low and 5% (45 cases); Young's modulus 18% low and 21% (29 cases); index 1% high and 3% (34 cases); dielectric constant κ 3% low and 37% (76 cases); Tauc gap 13% low and 23% (31 cases, and 1 with no value). Over amorphous materials of all sorts, they were 1% high and 2% for 50 bond lengths, and 1% high and 13% for 53 coordination numbers. No formation energy or thermal conductivity was compared.", "properties": {"density": {"bar": "met", "least_change_taken_as_resolved": "12%"}, "Young's modulus": {"bar": "missed, with an error in a change of 21% (23% among films), against a bar of 11% and 64% for predicting no change", "least_change_taken_as_resolved": "26%"}, "refractive index": {"bar": "missed, with an error in a change of 4.1% among films, against a bar of 3.5% and 19% for predicting no change", "least_change_taken_as_resolved": "7%"}, "dielectric constant κ": {"bar": "missed, with an error in a change of 37% (45% among films), against a bar of 15% and 90% for predicting no change", "least_change_taken_as_resolved": "45%"}, "Tauc gap": {"bar": "missed, with an error in a change of 23%, against a bar of 9% and 39% for predicting no change", "least_change_taken_as_resolved": "26%"}, "mean bond length": {"bar": "missed, with an error in a change of 2.7% among films, against a bar of 2% and 22% for predicting no change", "least_change_taken_as_resolved": "4%"}, "mean coordination number": {"bar": "missed, with an error in a change of 13% (15% among films), against a bar of 10% and 69% for predicting no change", "least_change_taken_as_resolved": "17%"}}}, "atoms_in_the_cell": {"Al": 6, "N": 24, "O": 39, "Si": 28, "Zr": 5}, "density_g_per_cm3": 3.111, "youngs_modulus_gpa": 117.063, "mean_coordination": 4.154, "mean_bond_length_angstrom": 1.775, "formation_energy_ev_per_atom": -2.266, "static_dielectric_constant": 7.7, "refractive_index": 1.823, "tauc_gap_ev": 4.204, "bulk_modulus_gpa": 73.173, "shear_modulus_gpa": 47.457, "electronic_dielectric_constant": 3.231, "hse06_gap_between_levels_at_gamma_ev": 3.776, "failures": [], "structure_from_the_learned_potential": {"cubic_cell_side_angstrom": 10.809, "positions_angstrom": {"Al": [[2.318, 7.448, 8.927], [4.148, 5.042, 9.942], [8.877, 5.274, 4.149], [8.833, 0.443, 8.485], [0.307, 7.92, 7.09], [0.14, 5.359, 2.262]], "N": [[4.376, 9.166, 5.898], [0.06, 4.064, 8.029], [2.787, 0.127, 0.649], [6.392, 0.56, 2.788], [4.745, 10.759, 9.487], [4.655, 6.751, 7.025], [6.372, 8.423, 3.538], [0.518, 7.167, 8.994], [1.352, 2.812, 4.778], [1.075, 8.177, 3.146], [2.482, 0.413, 5.836], [10.056, 1.484, 9.404], [1.172, 0.929, 3.143], [7.783, 10.389, 9.859], [9.349, 5.908, 9.61], [4.926, 4.314, 8.366], [5.091, 5.125, 2.264], [3.082, 2.806, 2.193], [10.409, 8.548, 5.518], [5.527, 0.637, 5.249], [7.263, 4.736, 0.352], [9.016, 1.918, 7.174], [8.052, 10.241, 5.148], [3.706, 10.681, 3.468]], "O": [[0.138, 6.461, 0.93], [6.826, 3.412, 6.462], [2.405, 5.705, 2.689], [3.8, 2.34, 10.332], [7.923, 2.029, 4.608], [3.648, 1.822, 7.799], [7.766, 3.956, 8.696], [3.001, 7.082, 4.79], [3.039, 4.668, 0.39], [2.174, 7.943, 7.151], [7.137, 5.392, 4.206], [7.2, 7.501, 6.585], [10.702, 5.95, 4.112], [10.64, 6.206, 6.812], [1.069, 2.137, 0.387], [2.167, 10.715, 8.699], [3.01, 5.847, 8.833], [6.006, 8.712, 8.524], [7.168, 6.941, 1.561], [7.051, 3.372, 2.53], [5.753, 9.144, 0.406], [5.113, 3.467, 4.292], [9.579, 9.935, 7.488], [3.517, 8.271, 2.368], [5.083, 6.285, 10.704], [6.842, 6.302, 8.888], [9.697, 8.571, 10.646], [1.0, 1.895, 7.344], [2.973, 8.601, 9.989], [6.116, 2.031, 8.74], [9.939, 0.187, 0.84], [9.013, 7.494, 3.44], [9.224, 2.747, 0.871], [0.633, 3.741, 2.358], [8.174, 9.342, 1.734], [2.694, 4.829, 6.479], [9.305, 4.07, 5.422], [10.574, 0.435, 5.346], [9.153, 4.861, 2.411]], "Si": [[4.0, 10.638, 5.201], [1.157, 1.086, 4.896], [8.211, 3.84, 1.482], [10.51, 5.658, 8.386], [7.716, 8.049, 2.593], [2.322, 0.963, 7.462], [6.371, 3.47, 8.007], [8.295, 2.836, 5.968], [2.665, 1.88, 0.631], [6.097, 5.848, 1.033], [9.601, 10.042, 5.842], [6.174, 7.266, 7.814], [10.391, 2.425, 8.073], [4.612, 1.574, 9.085], [8.836, 9.87, 0.339], [3.873, 5.29, 7.475], [7.086, 0.651, 4.413], [6.115, 4.402, 3.47], [3.543, 7.769, 6.163], [10.295, 1.67, 0.212], [3.172, 10.187, 9.925], [2.552, 7.292, 3.234], [10.305, 7.11, 10.42], [7.81, 5.249, 9.633], [10.56, 7.693, 4.08], [1.502, 2.634, 3.077], [6.155, 9.774, 9.776], [3.45, 4.615, 1.922]], "Zr": [[2.028, 10.042, 2.395], [0.8, 4.344, 6.048], [5.292, 9.594, 2.268], [6.459, 8.95, 5.481], [4.84, 1.71, 3.354]]}}, "structure_relaxed_by_dft": {"cubic_cell_side_angstrom": 10.807, "positions_angstrom": {"Al": [[2.306, 7.449, 8.922], [4.152, 5.067, 9.954], [8.923, 5.15, 4.175], [8.827, 0.41, 8.479], [0.336, 7.836, 7.054], [0.117, 5.368, 2.252]], "N": [[4.372, 9.145, 5.849], [0.051, 4.034, 8.164], [2.755, 0.146, 0.621], [6.407, 0.603, 2.783], [4.706, 10.768, 9.435], [4.674, 6.73, 7.002], [6.379, 8.427, 3.559], [0.501, 7.177, 8.987], [1.358, 2.779, 4.764], [1.112, 8.186, 3.143], [2.499, 0.415, 5.812], [10.097, 1.391, 9.42], [1.176, 0.92, 3.115], [7.734, 10.402, 9.837], [9.322, 5.944, 9.616], [4.948, 4.321, 8.395], [5.086, 5.149, 2.3], [3.089, 2.803, 2.187], [10.408, 8.497, 5.524], [5.576, 0.587, 5.249], [7.23, 4.736, 0.365], [9.021, 1.899, 7.219], [8.085, 10.222, 5.098], [3.741, 10.705, 3.438]], "O": [[0.129, 6.47, 0.92], [6.849, 3.4, 6.479], [2.398, 5.714, 2.672], [3.776, 2.339, 10.305], [7.949, 2.028, 4.621], [3.657, 1.855, 7.754], [7.777, 3.972, 8.716], [3.004, 7.038, 4.786], [3.05, 4.66, 0.394], [2.193, 7.912, 7.141], [7.192, 5.371, 4.232], [7.224, 7.505, 6.583], [10.632, 5.982, 4.054], [10.707, 6.106, 6.819], [1.046, 2.148, 0.412], [2.137, 10.773, 8.67], [3.023, 5.858, 8.826], [5.976, 8.725, 8.483], [7.178, 6.942, 1.575], [7.014, 3.368, 2.544], [5.666, 9.154, 0.37], [5.108, 3.492, 4.342], [9.529, 9.907, 7.479], [3.551, 8.276, 2.385], [5.069, 6.314, 10.728], [6.826, 6.328, 8.904], [9.673, 8.599, 10.694], [1.022, 1.999, 7.307], [2.921, 8.632, 9.973], [6.118, 2.033, 8.746], [9.868, 0.195, 0.883], [9.085, 7.682, 3.307], [9.188, 2.744, 0.84], [0.634, 3.756, 2.363], [7.992, 9.402, 1.672], [2.733, 4.762, 6.5], [9.358, 4.012, 5.47], [10.603, 0.397, 5.371], [9.138, 4.823, 2.412]], "Si": [[4.018, 10.629, 5.171], [1.164, 1.054, 4.862], [8.175, 3.826, 1.48], [10.497, 5.641, 8.418], [7.707, 8.087, 2.579], [2.327, 0.999, 7.416], [6.387, 3.474, 8.024], [8.315, 2.803, 6.0], [2.651, 1.893, 0.623], [6.083, 5.867, 1.058], [9.609, 10.001, 5.838], [6.177, 7.266, 7.8], [10.379, 2.405, 8.139], [4.599, 1.593, 9.057], [8.767, 9.898, 0.329], [3.902, 5.276, 7.48], [7.126, 0.645, 4.39], [6.113, 4.424, 3.504], [3.558, 7.745, 6.142], [10.276, 1.651, 0.231], [3.133, 10.218, 9.898], [2.572, 7.291, 3.232], [10.28, 7.142, 10.42], [7.791, 5.27, 9.652], [10.56, 7.714, 4.04], [1.5, 2.634, 3.065], [6.105, 9.78, 9.748], [3.453, 4.618, 1.932]], "Zr": [[2.049, 10.04, 2.37], [0.861, 4.177, 6.18], [5.324, 9.596, 2.27], [6.47, 8.973, 5.504], [4.873, 1.752, 3.356]]}}, "run_times": ["melt and quench on the learned potential PET-MAD-S 1.6 (with VASP's single points, to correct its pressure), 6 runs (99 to 102 atoms): 3,293 to 5,139 s each on 4 vCPUs (AMD EPYC, Intel Xeon).", "r²SCAN+rVV10 relaxation in VASP, 6 runs (99 to 102 atoms): 301 to 398 s each on 16 vCPUs (AMD EPYC, Intel Xeon).", "r²SCAN response to a field in VASP, 4 runs (99 to 102 atoms): 748 to 1,374 s each on 16 vCPUs (AMD EPYC, Intel Xeon).", "r²SCAN+rVV10 force constants in VASP, 4 runs (99 to 102 atoms): 479 to 676 s each on 16 vCPUs (AMD EPYC).", "r²SCAN+rVV10 elastic constants in VASP, 6 runs (99 to 102 atoms): 554 to 720 s each on 16 vCPUs (AMD EPYC, Intel Xeon).", "HSE06 levels in VASP, 4 runs (99 to 102 atoms): 108 to 188 s each on 16 vCPUs (AMD EPYC, Intel Xeon).", "r²SCAN optical spectrum in VASP, 4 runs (99 to 102 atoms): 346 to 576 s each on 16 vCPUs (AMD EPYC, Intel Xeon)."]}